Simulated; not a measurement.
{"formula": "MnBrF", "space_group": "P2_1/m", "property": "effective masses", "method": {"name": "r²SCAN+U+rVV10 without spin–orbit coupling or phonons, as the bare bands' conductivity masses, averaged over each edge's carriers at 300 K", "program": "The DFT code and BoltzTraP2 26.3.1", "known_error": "We have no test on magnets, whose masses depend strongly on the functional and the U."}, "notes": ["The layers lie in the ab plane.", "A carrier's mass is the harmonic mean over directions.", "The distance to the next band is the least at one k-point, among the states within 0.1 eV of the edge.", "The moments are held in their order, which a real crystal may have lost at 300 K. Another order, even of nearly the same energy, can halve or double a heavy mass.", "Values are capped at 50 mₑ. A heavier mass is only rough, and the interpolation's noise can make it far too light.", "These masses can depend strongly on the U, and with the same U two codes differed by a quarter in one of our tests. Real carriers in such a crystal may hop as small polarons, which are left out.", "The remaining notes are on the crystal's structure and ground state.", "In our tests on five chlorides and bromides, the gap in r²SCAN with a U was up to 1.5 eV too narrow. We have tested no fluoride, whose gap may be several eV too narrow.", "r²SCAN+U+rVV10 can choose the wrong magnetic order, or give one to a crystal that really has none."], "values": {"electron_mass_mₑ": 0.42, "electron_masses_by_direction_mₑ": {"at 13° from c": 0.45, "across that direction": 0.41}, "electron_mass_within_layers_mₑ": 0.42, "electron_density_of_states_mass_mₑ": 0.41, "effective_density_of_conduction_states_at_300_K_per_cm3": 6.7e+18, "distance_to_the_next_conduction_band_of_its_spin_eV": 0.59, "hole_mass_mₑ": 1.4, "hole_masses_by_direction_mₑ": {"along b": 0.48, "along c": 26, "normal to the bc plane": "over 50"}, "hole_mass_within_layers_mₑ": 0.96, "hole_density_of_states_mass_mₑ": 6.2, "effective_density_of_valence_states_at_300_K_per_cm3": 3.9e+20, "distance_to_the_next_valence_band_of_its_spin_eV": 0.0}, "structure": {"cell": {"a": 5.931, "b": 3.627, "c": 6.157, "beta": 111}, "sites": [["Mn", "2e", 0.2357, 0.25, 0.4943], ["Br", "2e", 0.6827, 0.25, 0.7953], ["F", "2e", 0.8545, 0.25, 0.3674]], "relaxed_in": "r²SCAN+U+rVV10 (U = 1.7 eV on Mn)", "starting_structure": "a calculated one from the Alexandria database"}, "ground_state": {"method": "r²SCAN+U+rVV10", "program": "dft", "energy_above_hull_meV_per_atom": 55, "magnetic_order": "antiferromagnetic"}, "notes_on_the_results": {"notes": ["Holes: 0.48 mₑ along b, 25.5 along c and 310 normal to the bc plane, with a harmonic mean of 1.41. Within the layers the mass runs from 0.48 mₑ along b to 130 along a, with a harmonic mean of 0.96, or 0.95 with the heavier counted as 50. Their density-of-states mass, with all bands and valleys, is 6.22 mₑ. At the edge's own wavevector, the next band of its spin lies 0.10 eV lower. Among the states within 0.1 eV of the edge, that vertical distance falls to zero.", "The magnetic cell is twice as large as the crystal's primitive cell. That folds the bands, so the next band can be the same one, brought from another wavevector."]}, "run_times": {"this_property": ["r²SCAN+U+rVV10 single point with band energies, 7 runs (12 atoms, 168 k-points, spin-polarised): from 10 s (bands at 1 k-point) to 88 s (bands at 320 k-points) on 16 vCPUs (Intel Xeon), summing to 4.3 min.", "BoltzTraP2, band interpolation and Boltzmann transport (12 atoms, 8 bands, 719 irreducible k-points): 27 s on 4 vCPUs (Intel Xeon).", "Together these used 71 vCPU-minutes."]}}